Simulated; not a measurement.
{"formula": "Cs2NaAcCl6", "space_group": "P2_1/c", "property": "Bader charges", "method": {"name": "r²SCAN+rVV10, with Bader's analysis of the density", "program": "our DFT code", "known_error": "In our tests on over 100 crystals, our DFT code's and VASP's mean charges of an element differed by 0.01 e in the median, and by about 0.3 e at most, in perchlorates, where our DFT code's match a calculation with all the electrons."}, "notes": ["A Bader charge is not an oxidation state: in a salt it's usually smaller, and in an alloy it also counts how the atoms share the space.", "Our own script averages the atoms' charges, and gives any maximum of the density on a bond between two like atoms of a non-metal or metalloid to those atoms.", "The values leave out spin–orbit coupling.", "The remaining notes are on the crystal's structure and ground state.", "The gap of a halide in r²SCAN+rVV10 is typically 25 to 35% too narrow, by our tests."], "values": {"mean_charges_e": {"Cs": 0.88, "Na": 0.88, "Ac": 2.24, "Cl": -0.81}, "mean_basin_volumes_Å3": {"Cs": 40.2, "Na": 8.9, "Ac": 23.9, "Cl": 37.0}}, "structure": {"cell": {"a": 7.762, "b": 7.809, "c": 13.485, "beta": 124.79}, "sites": [["Cs", "4e", 0.241, 0.0379, 0.7492], ["Na", "2a", 0, 0, 0], ["Ac", "2d", 0.5, 0, 0.5], ["Cl", "4e", 0.177, 0.2163, 0.4709], ["Cl", "4e", 0.2564, 0.7062, 0.4722], ["Cl", "4e", 0.3004, 0.0052, 0.2448]], "relaxed_in": "r²SCAN+rVV10", "starting_structure": "a calculated one from the Alexandria database"}, "ground_state": {"method": "r²SCAN+rVV10", "program": "our DFT code", "energy_above_hull_meV_per_atom": 41, "magnetic_order": "none"}, "run_times": {"this_property": ["Our DFT code, r²SCAN+rVV10 single point with Bader charges (20 atoms, 75 k-points): 30 s on 16 vCPUs (Intel Xeon)."]}}